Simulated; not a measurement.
{"material": "P6₃/mmc TaS₂(0001) on P6₃/mmc Zn(0001)", "family": "joints between two conductors", "design": {"substrate": "Zn", "film": "TaS2", "fit": 1}, "method": "One abrupt interface between two stoichiometric slabs in vacuum, at 0 K, with the film strained to the substrate. Indices are on the axes of each space group's standard setting. Each crystal was relaxed beforehand in r²SCAN+rVV10 in VASP. The learned potential PET-MAD ranked its faces and endings, and with D3 chose the arrangement, and but for magnetic metals and some other magnets set the film's thinning and inner displacements and each slab's far face, which DFT holds as they are. r²SCAN+rVV10 in our DFT code (PAW, 480 eV, dipole correction) relaxed up to 6 Å on each side of the interface, and the same atoms of each slab alone, for up to three pairs of endings. The values are those of the pair with the highest work of separation less the cost of its two cuts, which is the potential's less what the bare slabs gain in DFT.", "check_against_measurements": {"summary": "The works were compared with published values for 30 pairs. The 6 pairs of solid elements, whose values rest on estimated surface energies, were 0.27 J/m² off (root mean square), but the 24 of a metal on a carbide, nitride or boride, mostly measured as liquid drops and then raised by 28% (the median by which the solid metals' calculated surface energies exceed their liquids' measured surface tensions), were 1.3 J/m² too high on average, and their differences hardly beat predicting none (1.15 against 1.26 J/m²). The work functions of 41 faces, nearly all of elements, were 0.31 eV off, and 0.11 eV too low on average. Works between other compounds, and the distance, are unchecked. About a fifth of the library was added after this comparison: most of its magnets, ordered alloys and semimetals, every crystal of over 24 atoms, and those with Pr, Nd or a noble gas.", "properties": {"work of separation": {"bar": "missed, with an error in a change of 1.18 J/m², against a bar of 0.45 and 1.44 for predicting no change", "least_change_taken_as_resolved": "1.45 J/m²"}, "contact potential": {"bar": "missed, with an error in a change of 0.41 eV, against a bar of 0.30 and 0.82 for predicting no change", "least_change_taken_as_resolved": "0.45 eV"}}}, "warnings": ["Nothing tests how far the two crystals would react in time, or whether this interface could be grown. Other faces, endings or oxygen contents can give very different values."], "substrate": {"formula": "Zn", "space_group": "P6_3/mmc", "lattice_lengths_A": [2.628, 2.628, 4.727], "face": "(0001)", "cells_in_the_ending": 1, "outer_planes_before_relaxing": "Zn, Zn at 2.4 Å", "bare_work_function_eV": 4.23}, "film": {"formula": "TaS2", "space_group": "P6_3/mmc", "lattice_lengths_A": [3.322, 3.322, 12.152], "face": "(0001)", "cells_in_the_ending": 1, "outer_planes_before_relaxing": "S, Ta at 1.6 Å", "on_the_relaxed_bare_face": "each element's outermost atom lies at a depth of 0.0 Å for S and 1.6 Å for Ta", "note": "The lattice lengths are the unstrained crystal's, and the bare levels the strained film's.", "bare_work_function_eV": 6.11}, "fit": "12 cells of TaS₂(0001) on 19 of Zn(0001), with [01-10] along [7-810], in 113.6 Å² and 167 atoms; the film is strained by −0.5% and −0.5% in the plane and +0.5% along its normal", "values": {"work_of_separation_J_per_m2": 0.84, "shortest_distance_across_A": 2.45, "contact_potential_eV": 1.88}, "standard_errors": {}, "definitions": {"work_of_separation_J_per_m2": "The energy to part the interface into two relaxed slabs, with the film still strained.", "shortest_distance_across_A": "The shortest distance between an atom of the substrate and one of the film.", "contact_potential_eV": "The film's work function less the substrate's, on the bare faces that join."}, "search": ["the learned potential PET-MAD, with D3's dispersion, relaxed 32 placings, and has a work of separation of 1.07 J/m² for this one", "Zn ends, before relaxing and in one cell of its face, in Zn, Zn at 2.4 Å", "TaS₂ ends, before relaxing and in one cell of its face, in S, Ta at 1.6 Å"], "other_endings": [], "bonding": "shortest distance across 2.45 Å (S–Zn, the film's atom first); contacts within 1.17 times their covalent radii and 0.7 Å of both atoms' shortest: S–Zn 5.3 per nm² at 2.45–2.52 Å", "structure": {"cell_A": [[-1.314, -11.379, 0.0], [9.197, -6.827, 0.0], [0.0, 0.0, 34.56]], "symbols": "Zn Zn Zn Zn Zn Zn Zn Zn Zn Zn Zn Zn Zn Zn Zn Zn Zn Zn Zn Zn Zn Zn Zn Zn Zn Zn Zn Zn Zn Zn Zn Zn Zn Zn Zn Zn Zn Zn Zn Zn Zn Zn Zn Zn Zn Zn Zn Zn Zn Zn Zn Zn Zn Zn Zn Zn Zn Zn Zn Zn Zn Zn Zn Zn Zn Zn Zn Zn Zn Zn Zn Zn Zn Zn Zn Zn Zn Zn Zn Zn Zn Zn Zn Zn Zn Zn Zn Zn Zn Zn Zn Zn Zn Zn Zn S Ta S S Ta S S Ta S S Ta S S Ta S S Ta S S Ta S S Ta S S Ta S S Ta S S Ta S S Ta S S Ta S S Ta S S Ta S S Ta S S Ta S S Ta S S Ta S S Ta S S Ta S S Ta S S Ta S S Ta S", "substrate_atoms": 95, "positions_from_the_learned_potential_A": [[3.93, -12.9, 6.6], [2.62, -12.14, 8.97], [3.94, -12.9, 11.27], [2.65, -12.1, 13.67], [3.89, -12.94, 16.36], [2.62, -10.62, 6.6], [1.31, -9.86, 8.97], [2.63, -10.62, 11.27], [1.36, -9.86, 13.67], [2.53, -10.63, 16.45], [1.31, -8.34, 6.6], [-0.0, -7.59, 8.97], [1.31, -8.34, 11.27], [0.04, -7.6, 13.54], [1.3, -8.28, 16.36], [7.88, -15.17, 6.6], [6.56, -14.41, 8.97], [7.88, -15.17, 11.27], [6.57, -14.38, 13.54], [7.9, -15.18, 15.81], [6.56, -12.9, 6.6], [5.25, -12.14, 8.97], [6.57, -12.9, 11.27], [5.23, -12.09, 13.65], [6.58, -12.98, 16.25], [5.25, -10.62, 6.6], [3.94, -9.86, 8.97], [5.26, -10.62, 11.27], [3.94, -9.86, 14.29], [5.31, -10.69, 16.45], [3.93, -8.34, 6.6], [2.62, -7.59, 8.97], [3.94, -8.34, 11.27], [2.65, -7.62, 13.66], [3.99, -8.26, 16.45], [2.62, -6.07, 6.6], [1.31, -5.31, 8.97], [2.63, -6.07, 11.27], [1.34, -5.32, 13.53], [2.67, -6.0, 16.24], [1.31, -3.79, 6.6], [-0.0, -3.04, 8.97], [1.31, -3.79, 11.27], [-0.02, -3.04, 13.53], [1.31, -3.79, 15.84], [-0.01, -6.07, 6.6], [7.88, -12.14, 8.97], [-0.0, -6.07, 11.27], [7.85, -12.12, 13.61], [0.03, -6.08, 15.84], [7.88, -10.62, 6.6], [6.56, -9.86, 8.97], [7.88, -10.62, 11.27], [6.52, -9.86, 13.67], [7.92, -10.68, 16.24], [6.56, -8.34, 6.6], [5.25, -7.59, 8.97], [6.57, -8.34, 11.27], [5.23, -7.63, 13.65], [6.64, -8.36, 16.36], [5.25, -6.07, 6.6], [3.94, -5.31, 8.97], [5.26, -6.07, 11.27], [3.94, -5.34, 13.62], [5.32, -6.02, 16.23], [3.93, -3.79, 6.6], [2.62, -3.04, 8.97], [3.94, -3.79, 11.27], [2.63, -3.01, 13.53], [3.93, -3.75, 15.84], [1.31, -12.9, 6.6], [-0.0, -12.14, 8.97], [1.31, -12.9, 11.27], [0.04, -12.12, 13.61], [1.23, -12.9, 16.29], [-0.01, -10.62, 6.6], [7.88, -16.69, 8.97], [-0.0, -10.62, 11.27], [7.92, -16.7, 13.54], [-0.08, -10.59, 16.26], [-0.01, -1.52, 6.6], [7.88, -7.59, 8.97], [-0.0, -1.52, 11.27], [7.85, -7.61, 13.53], [-0.03, -1.53, 15.83], [7.88, -6.07, 6.6], [6.56, -5.31, 8.97], [7.88, -6.07, 11.27], [6.54, -5.32, 13.54], [7.87, -6.08, 15.81], [5.25, -15.17, 6.6], [3.94, -14.41, 8.97], [5.26, -15.17, 11.27], [3.93, -14.37, 13.54], [5.25, -15.15, 15.81], [7.02, -12.13, 27.96], [-0.65, -6.44, 26.4], [7.02, -12.13, 24.85], [-0.41, -4.55, 21.89], [-0.65, -6.43, 20.32], [-0.45, -4.52, 18.77], [5.7, -9.09, 27.96], [7.24, -10.23, 26.4], [5.7, -9.09, 24.85], [7.47, -8.32, 21.9], [7.25, -10.22, 20.38], [7.43, -8.34, 18.8], [2.42, -8.71, 27.96], [3.95, -9.85, 26.4], [2.42, -8.71, 24.85], [4.18, -7.92, 21.94], [3.95, -9.85, 20.46], [4.15, -7.99, 18.87], [7.68, -6.44, 27.96], [0.01, -0.75, 26.4], [7.68, -6.44, 24.85], [-1.12, -10.23, 21.86], [0.02, -0.75, 20.31], [-1.04, -10.25, 18.75], [4.39, -6.06, 27.96], [5.92, -7.2, 26.4], [4.39, -6.06, 24.85], [6.16, -5.27, 21.86], [5.93, -7.18, 20.37], [6.11, -5.33, 18.75], [1.11, -5.68, 27.96], [2.64, -6.82, 26.4], [1.11, -5.68, 24.85], [2.86, -4.9, 21.88], [2.63, -6.81, 20.38], [2.84, -4.96, 18.77], [5.05, -14.78, 27.96], [6.58, -15.92, 26.4], [5.05, -14.78, 24.85], [6.82, -14.05, 21.86], [6.58, -15.92, 20.27], [6.79, -13.98, 18.75], [3.08, -3.02, 27.96], [4.61, -4.16, 26.4], [3.08, -3.02, 24.85], [3.52, -13.67, 21.9], [4.61, -4.17, 20.31], [3.52, -13.62, 18.81], [-0.21, -2.64, 27.96], [1.32, -3.78, 26.4], [-0.21, -2.64, 24.85], [1.52, -1.9, 21.88], [1.33, -3.79, 20.32], [1.58, -1.88, 18.77], [3.73, -11.75, 27.96], [5.26, -12.89, 26.4], [3.73, -11.75, 24.85], [5.52, -11.01, 21.94], [5.28, -12.9, 20.37], [5.46, -10.96, 18.88], [0.45, -11.37, 27.96], [1.98, -12.51, 26.4], [0.45, -11.37, 24.85], [2.17, -10.62, 21.94], [1.98, -12.52, 20.38], [2.24, -10.61, 18.88], [-0.86, -8.33, 27.96], [0.67, -9.47, 26.4], [-0.86, -8.33, 24.85], [0.86, -7.57, 21.9], [0.66, -9.48, 20.37], [0.91, -7.6, 18.81]], "relaxed_positions_A": [[3.93, -12.9, 6.6], [2.62, -12.14, 8.97], [3.94, -12.9, 11.27], [2.66, -12.1, 13.62], [3.87, -12.93, 16.44], [2.62, -10.62, 6.6], [1.31, -9.86, 8.97], [2.63, -10.62, 11.27], [1.37, -9.87, 13.63], [2.54, -10.61, 16.5], [1.31, -8.34, 6.6], [-0.0, -7.59, 8.97], [1.31, -8.34, 11.27], [0.04, -7.6, 13.55], [1.3, -8.26, 16.44], [7.88, -15.17, 6.6], [6.56, -14.41, 8.97], [7.88, -15.17, 11.27], [6.57, -14.38, 13.59], [7.91, -15.17, 15.82], [6.56, -12.9, 6.6], [5.25, -12.14, 8.97], [6.57, -12.9, 11.27], [5.24, -12.09, 13.69], [6.59, -12.96, 16.26], [5.25, -10.62, 6.6], [3.94, -9.86, 8.97], [5.26, -10.62, 11.27], [3.94, -9.86, 14.21], [5.3, -10.68, 16.49], [3.93, -8.34, 6.6], [2.62, -7.59, 8.97], [3.94, -8.34, 11.27], [2.65, -7.62, 13.7], [4.0, -8.26, 16.49], [2.62, -6.07, 6.6], [1.31, -5.31, 8.97], [2.63, -6.07, 11.27], [1.34, -5.33, 13.56], [2.68, -5.97, 16.27], [1.31, -3.79, 6.6], [-0.0, -3.04, 8.97], [1.31, -3.79, 11.27], [-0.02, -3.03, 13.57], [1.32, -3.78, 15.78], [-0.01, -6.07, 6.6], [7.88, -12.14, 8.97], [0.0, -6.07, 11.27], [7.86, -12.11, 13.62], [0.04, -6.07, 15.83], [7.88, -10.62, 6.6], [6.56, -9.86, 8.97], [7.88, -10.62, 11.27], [6.52, -9.85, 13.65], [7.93, -10.68, 16.27], [6.56, -8.34, 6.6], [5.25, -7.59, 8.97], [6.57, -8.34, 11.27], [5.23, -7.63, 13.61], [6.65, -8.35, 16.44], [5.25, -6.07, 6.6], [3.94, -5.31, 8.97], [5.26, -6.07, 11.27], [3.94, -5.35, 13.63], [5.32, -6.0, 16.29], [3.93, -3.79, 6.6], [2.62, -3.04, 8.97], [3.94, -3.79, 11.27], [2.64, -3.01, 13.55], [3.93, -3.72, 15.83], [1.31, -12.9, 6.6], [-0.0, -12.14, 8.97], [1.31, -12.9, 11.27], [0.04, -12.12, 13.64], [1.21, -12.88, 16.33], [-0.01, -10.62, 6.6], [7.88, -16.69, 8.97], [0.0, -10.62, 11.27], [7.92, -16.71, 13.59], [-0.09, -10.58, 16.31], [-0.01, -1.52, 6.6], [7.88, -7.59, 8.97], [0.0, -1.52, 11.27], [7.85, -7.61, 13.58], [-0.03, -1.53, 15.83], [7.88, -6.07, 6.6], [6.56, -5.31, 8.97], [7.88, -6.07, 11.27], [6.55, -5.33, 13.59], [7.87, -6.08, 15.81], [5.25, -15.17, 6.6], [3.94, -14.41, 8.97], [5.26, -15.17, 11.27], [3.95, -14.37, 13.56], [5.24, -15.12, 15.82], [7.02, -12.12, 28.03], [-0.64, -6.44, 26.46], [7.02, -12.12, 24.91], [-0.4, -4.55, 21.93], [-0.65, -6.43, 20.36], [-0.45, -4.51, 18.8], [5.71, -9.09, 28.03], [7.24, -10.23, 26.46], [5.71, -9.09, 24.91], [7.48, -8.31, 21.95], [7.26, -10.23, 20.44], [7.41, -8.33, 18.85], [2.42, -8.71, 28.03], [3.95, -9.85, 26.46], [2.42, -8.71, 24.91], [4.18, -7.91, 22.0], [3.95, -9.85, 20.54], [4.15, -8.0, 18.93], [7.68, -6.44, 28.03], [0.01, -0.75, 26.46], [7.68, -6.44, 24.91], [-1.12, -10.23, 21.91], [0.02, -0.75, 20.37], [-1.03, -10.25, 18.79], [4.39, -6.06, 28.03], [5.93, -7.19, 26.46], [4.39, -6.06, 24.91], [6.16, -5.26, 21.91], [5.92, -7.17, 20.44], [6.11, -5.33, 18.79], [1.11, -5.68, 28.03], [2.64, -6.82, 26.46], [1.11, -5.68, 24.91], [2.86, -4.89, 21.93], [2.62, -6.8, 20.44], [2.85, -4.96, 18.8], [5.05, -14.78, 28.03], [6.58, -15.92, 26.46], [5.05, -14.78, 24.91], [6.83, -14.05, 21.91], [6.58, -15.92, 20.32], [6.8, -13.97, 18.79], [3.08, -3.02, 28.03], [4.61, -4.16, 26.46], [3.08, -3.02, 24.91], [3.53, -13.66, 21.95], [4.6, -4.17, 20.37], [3.54, -13.6, 18.85], [-0.2, -2.64, 28.03], [1.33, -3.78, 26.46], [-0.2, -2.64, 24.91], [1.53, -1.9, 21.93], [1.32, -3.78, 20.36], [1.6, -1.87, 18.8], [3.74, -11.75, 28.03], [5.27, -12.88, 26.46], [3.74, -11.75, 24.91], [5.53, -11.0, 22.0], [5.29, -12.9, 20.43], [5.46, -10.94, 18.93], [0.45, -11.37, 28.03], [1.98, -12.5, 26.46], [0.45, -11.37, 24.91], [2.17, -10.62, 22.01], [1.97, -12.52, 20.45], [2.25, -10.6, 18.94], [-0.86, -8.33, 28.03], [0.67, -9.47, 26.46], [-0.86, -8.33, 24.91], [0.87, -7.57, 21.94], [0.65, -9.48, 20.44], [0.92, -7.62, 18.85]], "largest_force_eV_per_A": 0.032}, "run_times": ["structure search with the learned potential PET-MAD and D3 (167 atoms): 284 s on 16 vCPUs (AMD EPYC).", "r²SCAN+rVV10 relaxation of a slab in our DFT code, 3 runs (72 to 167 atoms): 45 to 313 s each on 16 vCPUs (AMD EPYC).", "r²SCAN+rVV10 single point of a slab in our DFT code (167 atoms): 188 s on 60 vCPUs (AMD EPYC).", "r²SCAN+rVV10 single point of a slab in our DFT code, 2 runs (72 to 95 atoms): 54 to 129 s each on 16 vCPUs (AMD EPYC)."]}